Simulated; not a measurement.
{"formula": "Zr5TiN6", "space_group": "C2/m", "property": "band gap", "method": {"name": "HSE06, without phonons or spin–orbit coupling", "program": "dft", "known_error": "In our tests HSE06 closed several narrow gaps, of up to 0.3 eV, and an optical one of 0.75 eV. A zero can also be false where the real crystal has a lower symmetry."}, "notes": ["The calculation keeps the crystal's symmetry, so it could miss a gap that needs orbitals or charges to order, or atoms to pair."], "structure": {"cell": {"a": 5.563, "b": 9.625, "c": 5.55, "beta": 109.48}, "sites": [["Zr", "2a", 0, 0, 0], ["Zr", "4g", 0, 0.3351, 0], ["Zr", "4h", 0, 0.1663, 0.5], ["Ti", "2d", 0, 0.5, 0.5], ["N", "4i", 0.2547, 0, 0.7459], ["N", "8j", 0.245, 0.3363, 0.7448]], "relaxed_in": "r²SCAN", "starting_structure": "a calculated one from the Alexandria database"}, "values": {"band_gap_eV": 0.0}, "ground_state": {"method": "r²SCAN", "program": "dft", "energy_above_hull_meV_per_atom": 44, "band_gap_eV": 0.0, "magnetic_order": "none"}, "run_times": {"this_property": ["HSE06 single point with band energies (12 atoms, 5×5×5 k-mesh, bands at 14 k-points): 4.0 min on 16 vCPUs (AMD EPYC).", "HSE06 single point (12 atoms, 5×5×5 k-mesh): 37 s on 16 vCPUs (AMD EPYC).", "Together these used 74 vCPU-minutes."]}}